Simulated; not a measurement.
{"formula": "HgCoBr4", "space_group": "P-42c", "property": "refractive index and optical absorption", "method": {"name": "r²SCAN+U+rVV10 by independent particles, moved to HSE06's gap, without excitons, local fields, phonons or spin–orbit coupling", "program": "dft", "known_error": "We have no test on magnets, and in our tests on 54 other crystals with direct gaps over 1.2 eV, it missed the refractive index measured below the gap by 3% on average."}, "notes": ["In a magnet one shift for all transitions is crude, and those within an ion's own shell, which colour many such crystals, are missing. If p, d or f levels of Hg form a band edge, spin–orbit coupling mixes them, which can shrink the spread between polarisations.", "The onsets share the error of HSE06's gap. In our tests on 44 magnetic insulators of 3d metals, HSE06 missed the measured gap, mostly an edge of absorption, by 0.7 eV on average, and was usually too wide.", "The remaining notes are on the crystal's structure and ground state.", "In our tests on five chlorides and bromides, the gap in r²SCAN with a U was up to 1.5 eV too narrow.", "r²SCAN+U+rVV10 can choose the wrong magnetic order, or give one to a crystal that really has none."], "caution": "The crystal's structure or ground state is in some doubt; see the notes after the results.", "values": {"refractive_index_at_long_wavelengths": 2.0, "electronic_permittivity": 4.02, "refractive_index_at_589_nm": 2.1, "birefringence_at_long_wavelengths": 0.01, "birefringence_at_589_nm": 0.006, "abbe_number": 12, "onset_of_direct_absorption_at_1_per_μm_eV": 2.99, "onset_above_band_gap_eV": 0.15, "onset_of_direct_absorption_at_10_per_μm_eV": 3.71, "direct_absorption_at_589_nm_per_μm": 0, "efficiency_of_an_ideal_solar_cell_0.5_μm_thick_by_direct_absorption_percent": 4.7}, "structure": {"cell": {"a": 5.78, "c": 11.129}, "sites": [["Hg", "2e", 0, 0, 0], ["Co", "2b", 0.5, 0, 0.25], ["Br", "8n", 0.2663, 0.2704, 0.6322]], "relaxed_in": "r²SCAN+U+rVV10 (U = 2.3 eV on Co)", "starting_structure": "a calculated one from the Alexandria database"}, "ground_state": {"method": "r²SCAN+U+rVV10", "program": "dft", "energy_above_hull_meV_per_atom": 50, "magnetic_order": "ferromagnetic", "kind_of_order_is_decided_in_this_method": false}, "notes_on_the_results": {"notes": ["Every transition is moved up by 0.75 eV, which makes the least direct gap 2.85 eV, as in HSE06. That is also its band gap.", "The transition across r²SCAN+U+rVV10's least direct gap, at Γ, is allowed: its Kane energy 2|p|²/m is 1.48 eV, as a mean over polarisations (0.00 across c and 4.4 along c). Another strong transition lies only 0.13 eV higher, and isn't counted.", "Some polarisation reaches 1 per μm at 2.90 eV, and at 3.02 eV all of them do, a spread of 0.12 eV. By axis, it is first reached at 3.02 eV across c and 2.90 eV along c.", "Up to 10 eV, the mean ε₂, smoothed by 0.1 eV, has peaks of 4.2 at 4.5 eV and 5.5 at 8.9 eV.", "Sunlight (AM1.5G) offers 2.8 mA/cm² above the band gap of 2.85 eV, of which a film 500 nm thick on a mirror, with no reflection at its front, absorbs 2.0. With only the radiative loss of a perfect absorber with that gap, a film's efficiency would be 4.7%.", "The remaining notes are on the crystal's structure and ground state.", "The magnetic order is undecided, since the lowest states are too close to rank with confidence.", "The gap depends on the order: in r²SCAN+U+rVV10 and on the same k-points, another state, with opposed spins and no net moment, has a gap that is 0.19 eV wider."]}, "run_times": {"this_property": ["HSE06 single point with band energies (12 atoms, 18 k-points, bands at 4 k-points, spin-polarised): 38 s on 16 vCPUs (Intel Xeon).", "r²SCAN+U+rVV10 single point with independent-particle optics (12 atoms, 128 k-points, 143 bands, k·p interpolation between the k-points, spin-polarised): 79 s on 16 vCPUs (Intel Xeon).", "r²SCAN+U+rVV10 single point with independent-particle optics (12 atoms, 128 k-points, 1 k-point for the optics, 34 empty bands, spin-polarised): 78 s on 16 vCPUs (Intel Xeon).", "Together these used 52 vCPU-minutes."]}}